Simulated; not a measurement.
{"formula": "GaSb", "space_group": "F-43m", "property": "the elastic constants, and the bulk, shear and Young's moduli", "method": {"name": "small strains, starting from the crystal as relaxed in optB88-vdW", "program": "VASP 6.6.1", "run_in": "optB88-vdW", "as_run": ["VASP strained the relaxed crystal, in optB88-vdW."], "in_general": "The cell is strained slightly along each independent direction, its atoms are relaxed, and the elastic constants are read from the stresses, in the ground state's own method and magnetic order. The moduli are Hill's means for a dense polycrystal at 0 K. They say how a perfect crystal gives at first, and nothing of when it yields or breaks. Our DFT code, VASP or ABINIT gives the forces and stresses, and our own scripts fit the constants to them. Outside our DFT code they also relax the atoms, and they correct VASP's stress for its cutoff."}, "notes": ["VASP strained the relaxed crystal, in optB88-vdW."], "values": {"bulk_modulus_in_GPa": 45, "shear_modulus_in_GPa": 28, "Young's_modulus_in_GPa": 70}, "structure": {"cell": {"a": 6.203}, "sites": [["Ga", "4a", 0, 0, 0], ["Sb", "4c", 0.25, 0.25, 0.25]], "relaxed_in": "optB88-vdW", "starting_structure": "a calculated one from the Materials Project"}, "notes_on_the_results": {"notes": ["Elastic constants in GPa (atoms relaxed under strains of about 2%): C₁₁ = 71.4, C₁₂ = 31.8, C₄₄ = 36.1.", "A polycrystal, by Hill's mean: bulk modulus 45.0 GPa, shear modulus 28.4 GPa, Young's modulus 70.4 GPa, Poisson's ratio 0.24."]}, "run_times": {"this_calculation": ["The learned potential PET-OMat, finite-difference Hessian to precondition DFT's relaxation, 2 runs (2 atoms): 9 to 10 s each on 4 vCPUs (AMD EPYC).", "VASP, optB88-vdW relaxation in a fixed cell for the elastic constants, 2 runs (2 atoms, 19×19×19 k-mesh, 3 steps): 4.6 to 4.8 min each on 16 vCPUs (Intel Xeon).", "Together these used 2.5 vCPU-hours."]}}